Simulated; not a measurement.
{"formula": "MnRh2IrS8", "space_group": "P2/m", "property": "a calculation that gave no result", "of": {"calculation": "a calculation of field gradients", "settings": {"element": "Ir", "spin_orbit": false}}, "method": {"name": "a calculation of field gradients, for the crystal as relaxed in r²SCAN", "program": "dft"}, "notes": ["The remaining notes are on the crystal's structure and ground state.", "Without a U, r²SCAN can turn an insulating sulfide or selenide with moments into a metal, as r²SCAN did GaV₄S₈ in our tests, though most such metals had no gap in HSE06 either."], "caution": "The crystal's structure or ground state is in some doubt; see the notes after the results.", "structure": {"cell": {"a": 4.701, "b": 7.126, "c": 5.615, "beta": 90.5}, "sites": [["Mn", "1a", 0, 0, 0], ["Rh", "2l", 0.5, 0.2456, 0.5], ["Ir", "1b", 0, 0.5, 0], ["S", "2m", 0.1979, 0, 0.635], ["S", "2n", 0.2073, 0.5, 0.6219], ["S", "4o", 0.2748, 0.2404, 0.1241]], "relaxed_in": "r²SCAN", "starting_structure": "a calculated one from the Alexandria database"}, "ground_state": {"method": "r²SCAN", "program": "dft", "energy_above_hull_meV_per_atom": 128, "magnetic_order": "antiferromagnetic", "kind_of_order_is_decided_in_this_method": false}, "notes_on_the_results": {"notes": ["The electrons settled in another state when they were calculated again.", "The remaining notes are on the crystal's structure and ground state.", "The magnetic order is undecided, since the lowest states are too close to rank with confidence. Only some starts reach its moments, and DFT often gives such a metal moments that the real one lacks, so this one's may not be real."]}, "run_times": {"this_calculation": ["r²SCAN single point with electric field gradients, 4 runs (24 atoms, spin-polarised, 800 eV cutoff): from 3.1 min (252 k-points) to 12 min (480 k-points) on 16 vCPUs (AMD EPYC), summing to 24 min."]}}